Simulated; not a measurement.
{"formula": "K2Na3InO4", "space_group": "Pnnm", "property": "band gap under pressure", "method": {"name": "r²SCAN, from cells of slightly less and more volume with the shape and atoms relaxed, at 0 K", "program": "dft", "known_error": "In our tests of r²SCAN on nine mostly stiff crystals without moments, the gap's dE/d ln V was on average 1.0 eV from the measured one and its dE/dP 7 meV per GPa, though a soft crystal's error per GPa can be many times that."}, "notes": ["The remaining notes are on the crystal's structure and ground state.", "The gap in r²SCAN is typically 20 to 30% too narrow, by our tests."], "structure": {"cell": {"a": 9.212, "b": 9.504, "c": 7.533}, "sites": [["K", "4e", 0, 0, 0.2438], ["K", "4g", 0.2667, 0.2637, 0], ["Na", "4g", 0.2629, 0.925, 0], ["Na", "8h", 0.0175, 0.3495, 0.2487], ["In", "4g", 0.2274, 0.6284, 0], ["O", "4g", 0.0578, 0.778, 0], ["O", "4g", 0.4314, 0.7234, 0], ["O", "8h", 0.1994, 0.5164, 0.2327]], "relaxed_in": "r²SCAN", "starting_structure": "a measured one from the Crystallography Open Database"}, "values": {"gap_slope_with_pressure_meV_per_GPa": 64.9, "gap_slope_with_log_volume_eV": -3.12, "least_direct_gap_slope_with_log_volume_eV": -3.12, "hydrostatic_bulk_modulus_GPa": 48.0}, "ground_state": {"method": "r²SCAN", "program": "dft", "energy_above_hull_meV_per_atom": 0, "band_gap_eV": 2.59, "magnetic_order": "none"}, "notes_on_the_results": {"notes": ["With 2% less and more volume (steps of 0.02 in ln V), and the shape and atoms relaxed, the pressure changes by +1.01 and −0.91 GPa, which is a bulk modulus of 48.0 GPa. Each 1% of volume changes a by 0.43%, b by 0.41% and c by 0.15%.", "The r²SCAN gap changes by +63 meV when squeezed and by −62 meV when stretched, so dE/d ln V is −3.12 eV and dE/dP is 64.9 meV per GPa.", "The gap stays direct, so the least direct gap has nearly the same slope."]}, "run_times": {"this_property": ["r²SCAN relaxation in a fixed cell, 6 runs (40 atoms, 72 k-points): from 18 s (2 steps) to 76 s (4 steps) on 16 vCPUs, summing to 4.3 min.", "r²SCAN single point with band energies, 3 runs (40 atoms, 3×3×3 k-mesh, bands at 42 k-points): 31 to 39 s each on 16 vCPUs (Intel Xeon), summing to 1.7 min.", "Together these used 96 vCPU-minutes."]}}